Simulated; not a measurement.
{"formula": "NaBrF4", "space_group": "I4/mcm", "property": "spin–orbit splittings at the band edges", "method": {"name": "r²SCAN with spin–orbit coupling", "program": "dft", "known_error": "In our tests on 11 semiconductors with no atom heavier than tellurium, r²SCAN's split-off energies were typically 5% under the measured ones (in Carrier and Wei, arXiv:cond-mat/0403409), while its gaps are usually too narrow, and its spin splittings have had only one test against measurement (Sakano et al., arXiv:1205.3005)."}, "notes": ["The bands, and so the gap, were made self-consistent with spin–orbit coupling, with no atom moved.", "The crystal has an inversion, which with time reversal keeps every level twofold, so no band's spins are split.", "Coordinates of k are in the reciprocal axes of the conventional cell.", "The remaining notes are on the crystal's structure and ground state.", "The gap of a halide in r²SCAN is typically 25 to 35% too narrow, by our tests."], "values": {"r²SCAN_gap_without_the_coupling_eV": 3.55, "r²SCAN_gap_with_the_coupling_eV": 3.51, "valence_top_at": "zone-boundary point k = (0, 0, 1)", "conduction_bottom_at": "zone-boundary point k = (0, 0, 1)", "valence_spin_splitting_meV": 0, "valence_spin_splitting_coefficient_α_eV_Å": 0, "conduction_spin_splitting_meV": 0, "conduction_spin_splitting_coefficient_α_eV_Å": 0}, "structure": {"cell": {"a": 5.735, "c": 10.331}, "sites": [["Na", "4a", 0, 0, 0.25], ["Br", "4d", 0, 0.5, 0], ["F", "16l", 0.1656, 0.6656, 0.1326]], "relaxed_in": "r²SCAN", "starting_structure": "a calculated one from the Materials Project"}, "ground_state": {"method": "r²SCAN", "program": "dft", "energy_above_hull_meV_per_atom": 0, "magnetic_order": "none"}, "notes_on_the_results": {"notes": ["Without the coupling, neither edge is a threefold level that lies clear of the other bands, so no split-off energy is given."]}, "run_times": {"this_property": ["r²SCAN+SOC single point with band energies (12 atoms, 75 k-points, with a search for the band edges over many further k-points): 8 s on 16 vCPUs (Intel Xeon)."]}}